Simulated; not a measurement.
{"formula": "HgSO4", "space_group": "Pmn2_1", "property": "effective masses", "method": {"name": "r²SCAN without spin–orbit coupling or phonons, as the bare bands' conductivity masses, averaged over each edge's carriers at 300 K", "program": "The DFT code and BoltzTraP2 26.3.1", "known_error": "In our tests against HSE06 with spin–orbit coupling, r²SCAN's mean masses were 8% off for the electrons of 12 semiconductors and 13% off for the holes of nine, which were mostly too light."}, "notes": ["A carrier's mass is the harmonic mean over directions.", "The distance to the next band is the least at one k-point, among the states within 0.1 eV of the edge.", "Spin–orbit coupling on its heavy atoms can change the masses markedly.", "Coordinates of k are in the reciprocal axes of the conventional cell.", "The remaining notes are on the crystal's structure and ground state.", "The gap in r²SCAN is typically 20 to 30% too narrow, by our tests."], "structure": {"cell": {"a": 6.627, "b": 4.797, "c": 4.849}, "sites": [["Hg", "2a", 0, 0.1758, 0], ["S", "2a", 0, 0.6768, 0.4889], ["O", "2a", 0, 0.3734, 0.4345], ["O", "2a", 0, 0.7145, 0.7909], ["O", "4b", 0.1775, 0.8139, 0.3566]], "relaxed_in": "r²SCAN", "starting_structure": "a measured one from the Crystallography Open Database"}, "values": {"electron_mass_mₑ": 0.39, "electron_masses_by_direction_mₑ": {"along a": 0.3, "along c": 0.44, "along b": 0.45}, "electron_density_of_states_mass_mₑ": 0.39, "effective_density_of_conduction_states_at_300_K_per_cm3": 6e+18, "conduction_bottom_at": "Γ", "distance_to_the_next_conduction_band_eV": 1.06, "hole_mass_mₑ": 1.5, "hole_masses_by_direction_mₑ": {"along a": 1.2, "along c": 1.4, "along b": 1.9}, "hole_density_of_states_mass_mₑ": 7.2, "effective_density_of_valence_states_at_300_K_per_cm3": 4.9e+20, "valence_top_at": "zone-boundary point k = (0.5, 0, 0.5)", "distance_to_the_next_valence_band_eV": 0.0}, "ground_state": {"method": "r²SCAN", "program": "dft", "energy_above_hull_meV_per_atom": 0, "magnetic_order": "none"}, "notes_on_the_results": {"notes": ["Two bands meet at the valence top."]}, "run_times": {"this_property": ["r²SCAN single point with band energies, 2 runs (12 atoms, 72 k-points): 6 s (bands at 1 k-point) and 15 s (bands at 72 k-points) on 4 vCPUs (AMD EPYC).", "r²SCAN single point with band energies, 5 runs (12 atoms, 72 k-points): from 8 s (bands at 320 k-points) to 15 s (bands at 249 k-points) on 16 vCPUs (AMD EPYC), summing to 62 s.", "BoltzTraP2, band interpolation and Boltzmann transport (12 atoms, 5 bands, 819 irreducible k-points): 26 s on 4 vCPUs (AMD EPYC).", "Together these used 20 vCPU-minutes."]}}